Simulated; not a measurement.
{"title": "Diffusion of K through Ti₂AlC, by Al vacancies", "series": ["Guests in Ti₂AlC, on the Al site", "K in conducting carbides, on a metal's site"], "method": "Plane-wave PAW DFT in our DFT code, in a neutral periodic cell of the ideal crystal, of fixed size, at 0 K, with no zero-point energy or spin–orbit coupling. The learned potential PET-OMat-S 1.0 proposed starting structures, and gives none of the values. r²SCAN relaxed them with quicker settings: a 2×2×2 k-mesh, a smearing of 0.2 eV, coarser grids, larger cores for a host's late metals, and plane waves that fade out around 390 eV. r²SCAN's energies are single points at those structures, on a 6×6×5 mesh (interpolated from a coarser one) with that cutoff at 390 eV and a search for lower electronic and magnetic states, and are extrapolated from a smearing of 0.1 eV to none. PBEsol, RPBE and optB86b-vdW gave single points on the coarse mesh, with spin only where r²SCAN has moments and with those structures stretched to each one's own lattice, and take r²SCAN's correction for the mesh.", "search": "The potential found 7 forms and tried 40 paths between them. r²SCAN then made 6 relaxations, screened the saddles that could matter by single points, and made 4 climbing-image elastic bands, from bent starts. No saddle's vibrations were calculated. The search allows one vacancy, within 6.1 Å of the guest, and at most one host atom on a wrong site, so it leaves out clusters of vacancies. This is diffusion through the perfect lattice, while in a real film grain boundaries are often much faster.", "definitions": "The migration barrier is the highest saddle of the lowest path found on which the guest can travel without end, over the defect's lowest form. The pair has to travel as a whole, so the vacancy must also get round the guest, or leave it and come back. A binding energy is positive where the two attract. The activation energies are the highest saddle over the lone guest on its site, with and without the cost of making the vacancy, and hold at low temperature while few guests are paired. But where a vacancy costs less than the binding energy, most guests on these sites are paired in equilibrium, so the one with equilibrium vacancies counts from the pair, and equals the migration barrier. Clusters aren't allowed for. A guest that prefers another sort of site has to pay that difference too. A removed host atom joins its own pure element (hexagonal close-packed Ti; face-centred cubic Al; diamond), so energies for different sites aren't for one equilibrium. A relaxation volume is by how much the defect would swell the crystal at a fixed shape (which the bulk modulus also assumes), and directions are on the conventional cell's three axes.", "known_errors": "Against measurements, the main method's activation energies with equilibrium vacancies, taken at a pure element's chemical potential or midway between the two and not at these records' narrower limits, were 51% off on average (2.25 eV, and at worst 101% too high, for Mo in MoSi₂) for 10 cases in TiC, ZrC, NbC, NiAl, MoSi₂, TiSi₂, CoSi₂ and TiN, and 9 were too high. That misses our mark for the values. The other functionals erred alike. The cell's size and the search's limits explain a part. The rest, which wasn't tested, is probably that real samples are off stoichiometry, and diffuse by clusters of defects or along boundaries. So diffusion in a real film may be many decades faster. The barrier wasn't checked apart from the other terms. In tests, a final mesh 1.6 times as dense moved 9 barriers by 0.01 eV on average (0.4% of their size, and 0.03 eV at most), and 21 vacancies' formation energies by 0.03 eV on average (1.4% of their size, and 0.13 eV at most). Cells of twice the size moved 14 barriers by 0.09 eV on average (3.0% of their size, and 0.39 eV at most), and 12 vacancies' formation energies by 0.07 eV on average (2.3% of their size, and 0.29 eV at most). VASP in our DFT code's place moved 7 barriers by 0.01 eV on average (0.3% of their size, and 0.02 eV at most), and 4 vacancies' formation energies by 0.01 eV on average (0.3% of their size, and 0.02 eV at most). The search can miss a lower path or form. Of 53 routes that a test searched again, twice as hard and with other potentials, 4 ended with a saddle or a resting form over 0.1 eV lower, and 2 with one that much higher, by up to 23% of the barrier. Binding energies are less sure in proportion. The denser mesh moved 7 of them by 0.03 eV on average (9% of their size, and 0.06 eV at most), and the larger cells moved 10 by 0.04 eV (10%, and 0.14 eV at most).", "doubts": ["Some of these results are doubtful; see the notes after them."], "host": {"name": "Ti₂AlC", "structure": "layered MAX phase", "space_group": "P6_3/mmc (194)", "r²SCAN lattice constants, Å": [3.055, 3.055, 13.717], "r²SCAN bulk modulus, GPa": 147, "supercell": "128 sites, at least 12.22 Å from their images", "formation energy, eV per atom": {"r²SCAN": -0.83, "PBEsol": -0.77, "RPBE": -0.74, "optB86b-vdW": -0.77}, "r²SCAN mean Bader charges, e": {"Ti": 1.45, "Al": -0.82, "C": -2.07}}, "values": {"migration barrier, eV": {"r²SCAN": 0.85, "PBEsol": 0.81, "RPBE": 0.74, "optB86b-vdW": 0.73}, "vacancy's formation energy, eV": {"against pure Al": {"r²SCAN": 3.05, "PBEsol": 3.01, "RPBE": 2.76, "optB86b-vdW": 3.0}}, "activation energy with equilibrium vacancies, eV": {"against pure Al": {"r²SCAN": 3.53, "PBEsol": 3.52, "RPBE": 3.23, "optB86b-vdW": 3.49}}, "binding energy of the lowest pair, eV": {"r²SCAN": 0.36, "PBEsol": 0.3, "RPBE": 0.27, "optB86b-vdW": 0.24}, "activation energy at a fixed concentration of vacancies, eV": {"r²SCAN": 0.49, "PBEsol": 0.51, "RPBE": 0.47, "optB86b-vdW": 0.49}, "r²SCAN binding energy of a pair 5.29 Å apart, partly with the quicker settings, eV": 0.05, "the path's highest hop that moves the guest": {"in which": "the guest moves 2.41 Å", "its top over the lowest pair, eV": {"r²SCAN": 0.12, "PBEsol": 0.22, "RPBE": 0.22, "optB86b-vdW": 0.22}}, "directions": "That barrier is for travel within the (0 0 1) plane or any equivalent. No way in all three dimensions was established. A vacancy that goes further than 6.1 Å from the guest wasn't tried, and might open more directions at that barrier.", "agreement": "r²SCAN, PBEsol, RPBE and optB86b-vdW put the migration barrier from 0.73 to 0.85 eV, a spread of 14% of r²SCAN's value."}, "rates": {"about": "Each is log₁₀ of a rate in s⁻¹, as ν exp(−E/kT) with that functional's energy. ν is 3.9 THz, the frequency in a sine-shaped well of the limiting hop's r²SCAN height, length and mass. That leaves out the entropy and the number of equivalent hops, which can add two or more decades, and an error of 0.1 eV is 0.75 decades at 400 °C.", "one pair's passages over the highest saddle": {"100 °C": {"r²SCAN": 1.1, "PBEsol": 1.6, "RPBE": 2.6, "optB86b-vdW": 2.7}, "400 °C": {"r²SCAN": 6.2, "PBEsol": 6.5, "RPBE": 7.0, "optB86b-vdW": 7.1}, "800 °C": {"r²SCAN": 8.6, "PBEsol": 8.8, "RPBE": 9.1, "optB86b-vdW": 9.1}}}, "the lowest form, in r²SCAN": {"form": "The guest is on a site of Al, 0.33 Å from its centre. Empty site: Al (2.7 Å from the guest).", "guest's nearest atoms' distances, Å": {"Ti": [2.82, 2.82, 3.02, 3.03, 3.13, 3.13], "Al": [3.18, 3.2, 3.3, 3.36, 3.45]}, "guest's Bader charge, e": 0.45, "guest's Bader volume, Å³": 17.4, "guest's moment, μB": 0.0, "relaxation volume, Å³": 11.2, "atoms around the guest (x y z from it, Å)": "Ti 1.40 -0.63 -2.36; Ti 1.40 -0.63 2.36; Ti -1.81 -0.67 -2.33; Ti -1.81 -0.67 2.33; Ti -0.21 2.09 -2.32; Ti -0.21 2.08 2.32; Al -1.92 -2.53 0.00; Al 3.18 0.35 0.00; Al 1.32 3.02 0.00; Al -3.35 0.22 0.00; Al -1.75 2.98 0.00"}, "the highest saddle, in r²SCAN": {"on a hop in which": "an atom of Al moves 3.0 Å", "that atom's nearest atoms' distances, Å": {"Al": [2.65, 2.93], "Ti": [2.68, 2.69, 3.0, 3.0, 3.18, 3.18], "K": [3.42]}, "guest's nearest atoms' distances, Å": {"Ti": [2.86, 2.86, 3.01, 3.01, 3.1, 3.1], "Al": [3.19, 3.25, 3.27, 3.32, 3.41, 3.42]}, "guest's Bader charge, e": 0.45, "guest's Bader volume, Å³": 17.0, "guest's moment, μB": 0.0, "relaxation volume, Å³": 13.7, "atoms around the guest (x y z from it, Å)": "Ti 1.47 -0.71 -2.35; Ti 1.47 -0.71 2.35; Ti -1.78 -0.71 -2.32; Ti -1.78 -0.71 2.32; Ti -0.17 2.05 -2.32; Ti -0.17 2.05 2.32; Al -1.90 -2.56 0.00; Al 3.22 0.50 0.00; Al 1.36 2.98 0.00; Al -3.32 0.18 0.00; Al -1.73 2.94 0.00; Al 2.70 -2.10 0.00"}, "path": {"about": "Energies here are r²SCAN's with the quicker settings, over form A, which is the lowest with the final ones. These hops can be repeated without end, and each round advances the guest by 2.65 Å along [1 -1 0] on average.", "forms": {"A": {"energy, eV": 0.0, "form": "The guest is on a site of Al, 0.33 Å from its centre. Empty site: Al (2.7 Å from the guest)."}, "B": {"energy, eV": 0.31, "form": "The guest is on a site of Al, 0.04 Å from its centre. Empty site: Al (5.2 Å from the guest)."}, "C": {"energy, eV": 0.35, "form": "The guest is on a site of Al, 0.04 Å from its centre. Empty site: Al (5.2 Å from the guest)."}}, "hops": [{"from": "A", "to": "B", "in which": "an atom of Al moves 3.14 Å", "top, eV": 0.77}, {"from": "B", "to": "A", "in which": "an atom of Al moves 3.14 Å", "top, eV": 0.77}, {"from": "A", "to": "C", "in which": "an atom of Al moves 3.0 Å", "top, eV": 0.76}, {"from": "C", "to": "A", "in which": "an atom of Al moves 3.0 Å", "top, eV": 0.76}, {"from": "A", "to": "A", "in which": "the guest moves 2.41 Å", "top, eV": 0.16}]}, "notes_on_the_results": {"doubts": ["The final run for the lowest pair fell 0.11 eV into another electronic or magnetic state, and the atoms weren't relaxed again.", "The final run for another saddle fell 0.14 eV into another electronic or magnetic state, and the atoms weren't relaxed again."]}, "run_times": ["r²SCAN relaxation of the perfect supercell, in our DFT code (128 atoms): 74 s on 16 vCPUs (AMD EPYC).", "r²SCAN single points at the full cutoff, on the fine mesh with a search for lower electronic states, and on the coarse mesh, in our DFT code, 2 runs (127 to 128 atoms): 352 to 357 s each on 32 vCPUs (AMD EPYC).", "single points in PBEsol, RPBE, optB86b-vdW, in our DFT code, 2 runs (127 to 128 atoms): 167 to 175 s each on 8 vCPUs (AMD EPYC).", "relaxations of a reference crystal or molecule in each functional, in our DFT code, 10 runs (1 to 8 atoms): 4 to 49 s each on 8 vCPUs (AMD EPYC, Intel Xeon).", "a search for forms and paths with the learned potential PET-OMat-S 1.0, which only proposes structures (127 atoms): 455 s on 8 vCPUs (AMD EPYC).", "a stretch of the search for the lowest path, which is many r²SCAN relaxations and elastic bands, in our DFT code (127 atoms): 101 s on one H100.", "r²SCAN single points at the full cutoff, on the fine mesh with a search for lower electronic states, and on the coarse mesh, in our DFT code, 5 runs (127 to 128 atoms): 45 to 94 s each on one H100.", "single points in PBEsol, RPBE, optB86b-vdW, in our DFT code, 2 runs (127 to 128 atoms): 10 to 106 s each on one H100.", "a search for single sites' forms with the learned potential PET-OMat-S 1.0, which only proposes structures, 2 runs (127 to 128 atoms): 78 to 171 s each on 4 vCPUs (AMD EPYC, Intel Xeon).", "r²SCAN relaxations of one site, in our DFT code, 2 runs (127 to 128 atoms): 98 to 117 s each on 8 vCPUs (AMD EPYC, AMD EPYC 9755)."]}